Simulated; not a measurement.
{"formula": "Zr(H2PO4)(PO4)·2H2O", "space_group": "P2_1", "property": "electronic permittivity and Born charges", "method": {"name": "HSE06 perturbation theory, with the ions held, on the structure from r²SCAN+rVV10", "program": "dft", "known_error": "In our tests of HSE06 on 19 crystals without moments, the electronic permittivity was typically 2% from the measured one, and at worst 35% too low, but no tested crystal was molecular or hydrogen-bonded."}, "notes": ["The indices and the reflectance, at normal incidence, hold well below the gap and above the vibrations, and the polarisability is by Clausius and Mossotti's relation. A single permittivity is a mean over directions, and the single index and the reflectance follow from the mean electronic permittivity. The principal indices are listed lowest first, and the birefringence is their spread.", "Tensors have x along a and y in the plane of a and b, and a Born tensor is that of the atom at its site's listed position, with a row for each direction of the field. An element's sites are numbered in the structure's order.", "The structure's stability wasn't tested in HSE06.", "The remaining notes are on the crystal's structure and ground state.", "The gap in r²SCAN+rVV10 is typically 20 to 30% too narrow, by our tests."], "caution": "The crystal's structure or ground state is in some doubt; see the notes after the results.", "values": {"electronic_permittivity": 2.42, "refractive_index": 1.56, "principal_refractive_indices": [1.534, 1.545, 1.587], "birefringence": 0.053, "reflectance_below_the_gap": 0.047, "electronic_polarisability_Å3_per_formula_unit": 16.4, "electronic_permittivity_tensor": [[2.52, 0, 0], [0, 2.39, 0], [0, 0, 2.35]], "born_charges_e": [{"site": "Zr", "mean": 5.29, "tensor": [[5.86, 0.03, 0.29], [-0.06, 5.5, 0.34], [-0.32, -0.03, 4.52]]}, {"site": "H1", "mean": 0.64, "tensor": [[0.38, -0.05, 0.23], [-0.08, 0.43, -0.27], [0.26, -0.21, 1.12]]}, {"site": "H2", "mean": 0.53, "tensor": [[0.51, -0.08, -0.26], [-0.02, 0.32, 0.08], [-0.25, 0.13, 0.76]]}, {"site": "H3", "mean": 0.56, "tensor": [[0.28, 0.05, -0.08], [0.06, 0.51, -0.28], [-0.11, -0.25, 0.89]]}, {"site": "H4", "mean": 0.54, "tensor": [[0.35, -0.05, 0.07], [-0.07, 0.7, -0.2], [0.1, -0.16, 0.56]]}, {"site": "H5", "mean": 0.71, "tensor": [[1.21, 0.26, 0.15], [0.18, 0.41, 0.02], [0.38, 0.12, 0.5]]}, {"site": "H6", "mean": 0.77, "tensor": [[1.06, 0.47, 0.15], [0.65, 0.78, 0.17], [0.23, 0.19, 0.46]]}, {"site": "P1", "mean": 4.17, "tensor": [[4.39, -0.02, -0.31], [-0.01, 4.65, -0.14], [0.21, 0.01, 3.45]]}, {"site": "P2", "mean": 3.59, "tensor": [[4.34, -0.12, -0.1], [0.08, 2.84, -0.01], [-0.04, -0.51, 3.58]]}, {"site": "O1", "mean": -2.01, "tensor": [[-3.07, 0.02, 1.59], [-0.08, -1.13, 0.11], [1.11, 0, -1.82]]}, {"site": "O2", "mean": -1.87, "tensor": [[-2.69, 0.4, -0.86], [0.28, -0.97, 0.22], [-0.71, 0.27, -1.96]]}, {"site": "O3", "mean": -1.12, "tensor": [[-1.13, -0.08, -0.03], [-0.05, -0.85, 0.23], [-0.19, 0, -1.39]]}, {"site": "O4", "mean": -2.09, "tensor": [[-1.07, -0.07, 0.04], [-0.13, -3.65, -0.51], [-0.04, -0.51, -1.54]]}, {"site": "O5", "mean": -2.03, "tensor": [[-1.12, 0.07, -0.02], [0.15, -3.67, 0.7], [-0.05, 0.64, -1.3]]}, {"site": "O6", "mean": -1.12, "tensor": [[-0.91, -0.29, -0.21], [-0.33, -1.09, 0.02], [-0.25, -0.01, -1.35]]}, {"site": "O7", "mean": -1.33, "tensor": [[-1.31, 0.35, -0.05], [0.31, -1.79, 0.03], [-0.11, 0.26, -0.89]]}, {"site": "O8", "mean": -1.35, "tensor": [[-1.43, 0.09, -0.31], [0.04, -0.77, -0.15], [-0.37, -0.1, -1.85]]}, {"site": "O9", "mean": -1.91, "tensor": [[-2.74, 0.39, 1.2], [0.36, -1.04, -0.27], [1.22, -0.35, -1.95]]}, {"site": "O10", "mean": -1.97, "tensor": [[-2.93, 0, -1.5], [-0.07, -1.19, -0.11], [-1.07, 0, -1.8]]}]}, "structure": {"cell": {"a": 5.384, "b": 6.604, "c": 12.225, "beta": 101.04}, "sites": [["Zr", "2a", 0.1814, 0.0026, 0.369], ["H", "2a", -0.0576, 0.8523, 0.9711], ["H", "2a", 0.0051, 0.9206, 0.0948], ["H", "2a", 0.1675, 0.431, 0.2221], ["H", "2a", 0.111, 0.5953, 0.1274], ["H", "2a", 0.3535, 0.9218, 0.0385], ["H", "2a", 0.4847, 0.5933, 0.1855], ["P", "2a", 0.245, 0.5037, 0.4423], ["P", "2a", 0.3814, 0.4095, 0.8087], ["O", "2a", 0.0825, 0.4995, 0.5321], ["O", "2a", 0.1157, 0.4955, 0.775], ["O", "2a", 0.0649, 0.8334, 0.041], ["O", "2a", 0.1859, 0.3187, 0.3652], ["O", "2a", 0.1864, 0.6916, 0.3693], ["O", "2a", 0.2137, 0.4761, 0.1526], ["O", "2a", 0.3553, 0.175, 0.7958], ["O", "2a", 0.4678, 0.466, 0.9345], ["O", "2a", 0.4296, -0.0066, 0.257], ["O", "2a", 0.4752, 0.0027, 0.502]], "relaxed_in": "r²SCAN+rVV10", "starting_structure": "a measured one from the Crystallography Open Database"}, "ground_state": {"method": "r²SCAN+rVV10", "program": "dft", "energy_above_hull_meV_per_atom": 14, "magnetic_order": "none"}, "notes_on_the_results": {"notes": ["Light that passes straight through the layers has indices of 1.545 and 1.587, which differ by 0.042.", "The remaining notes are on the crystal's structure and ground state.", "The crystal's relaxation moved far from the starting structure."]}, "run_times": {"this_property": ["HSE06 single point (38 atoms, 9 k-points): 18 s on 16 vCPUs (AMD EPYC).", "HSE06 DFPT permittivity and Born charges with their ground state (38 atoms, 9 k-points, further k-points of its own for the field's response): 52 s on 16 vCPUs (AMD EPYC).", "Together these used 19 vCPU-minutes."]}}